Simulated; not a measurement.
{"series": "Crystals of M(C16H34N2O2)2 (C16H34N2O2 is CN(CCN(C)CC([O-])C(C)(C)C)CC([O-])C(C)(C)C)", "what_changes": "the metal M, or the crystal's form", "about": "These values are gathered from the members' own records, and the series may have further members that aren't given here. A pair of members is compared in the methods that have both. The methods disagree on it if two put it in opposite orders, each by more than any stated margin, and it's otherwise too close to tell if one is within that margin. Signs are counted likewise. A percentage is null where the mean size is within the margin. Agreement between methods doesn't show that they're right.", "quantities": [{"quantity": "the static energy of sublimation, in kJ/mol", "methods_and_checks": ["Plane-wave PAW DFT in VASP 6.6.1, at 520 eV, without spin–orbit coupling. rev-vdW-DF2 relaxed the crystal, with its cell and in its starting symmetry unless a mode at Γ proved clearly unstable, and the free molecule. r²SCAN-D4, r²SCAN+rVV10 and, in all but the dearest crystals, PBE0-D4 are single points on those structures. The compound is taken to stay this crystal and to evaporate whole: melting, other crystal forms, the loss of a ligand and decomposition weren't calculated, so a value doesn't show that it can be sublimed. In a check against measurements, rev-vdW-DF2 met our marks for enthalpies and temperatures, but missed our mark for changes between like compounds. They're mostly halides, carbonyls, cyclopentadienyls and β-diketonates, with no amide or alkoxide. Some vibrations, single points and gases' shapes were redone after its first scores. On 69 measured crystals the enthalpy's mean error was 13% in rev-vdW-DF2, 13% in r²SCAN-D4, 19% in r²SCAN+rVV10 and 11% in PBE0-D4, with biases of +8%, +3%, +17% and +3%. Part of that is the measurements', as two of one compound differ by 13% on average, in the 39 that have several. In rev-vdW-DF2 the change between 92 like pairs was off by 14 kJ/mol (81% of its mean size), with the right sign in 40 of the 53 changes of 10 kJ/mol or more. On 29, the kelvins at which a measured pressure is reached were off by 8%, 12%, 8% and 12%, in that order of methods, and the pressures by a mean 1.0, 1.6, 1.0 and 1.7 powers of ten. For the 16 metal-organics, hypothetical packings included, log10 of the calculated pressure over the measured one averaged +1.2, +1.9, +0.1 and +2.4, and 9 M(acac)3's entropies of sublimation were 12 to 20% too high, which r²SCAN+rVV10's high enthalpies offset. Hypothetical packings were off by 24% in 25 enthalpies and 15% in 6 temperatures, in rev-vdW-DF2. The worst temperature, ZrBr4's, was off by -44%."], "members": [{"member": "Zr(C16H34N2O2)2 in P-1, COD 7052057", "rev-vdW-DF2": 161.7, "r²SCAN-D4": 139.2, "r²SCAN+rVV10": 170.6, "PBE0-D4": 128.0}, {"member": "Hf(C16H34N2O2)2 in P-1, hypothetical, packed as its analogue in COD 7052057", "rev-vdW-DF2": 161.9, "r²SCAN-D4": 138.8, "r²SCAN+rVV10": 170.5, "PBE0-D4": 127.8}], "agreement": {"margin": 2.0, "all methods": {"on_each_member's_sign": {"agree": 2, "disagree": 0}, "on_each_pair's_order": {"agree": 0, "disagree": 0, "too_close_to_tell": 1}}, "r²SCAN-D4 against rev-vdW-DF2": {"on_each_member's_sign": {"agree": 2, "disagree": 0}, "on_each_pair's_order": {"agree": 0, "disagree": 0, "too_close_to_tell": 1}, "mean_difference": -22.8, "mean_absolute_difference_as_percent_of_the_mean_size": 14.1, "mean_absolute_difference_in_changes_between_members_as_percent_of_their_mean_size": null}, "r²SCAN+rVV10 against rev-vdW-DF2": {"on_each_member's_sign": {"agree": 2, "disagree": 0}, "on_each_pair's_order": {"agree": 0, "disagree": 0, "too_close_to_tell": 1}, "mean_difference": 8.75, "mean_absolute_difference_as_percent_of_the_mean_size": 5.4, "mean_absolute_difference_in_changes_between_members_as_percent_of_their_mean_size": null}, "PBE0-D4 against rev-vdW-DF2": {"on_each_member's_sign": {"agree": 2, "disagree": 0}, "on_each_pair's_order": {"agree": 0, "disagree": 0, "too_close_to_tell": 1}, "mean_difference": -33.9, "mean_absolute_difference_as_percent_of_the_mean_size": 21.0, "mean_absolute_difference_in_changes_between_members_as_percent_of_their_mean_size": null}}}]}